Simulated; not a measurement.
{"formula": "C16H6O8Pb2", "space_group": "C2/m", "property": "refractive index and optical absorption", "method": {"name": "r²SCAN+rVV10 by independent particles, moved to HSE06's gap, without excitons, local fields, phonons or spin–orbit coupling", "program": "dft", "known_error": "In our tests on 54 crystals with direct gaps over 1.2 eV, it missed the refractive index measured below the gap by 3% on average, while Abbe numbers were about a quarter too high, and absorption near the edge was often only half the measured."}, "notes": ["Local fields would lower the index and the absorption most for light polarised perpendicular to its layers. In our tests on four layered semiconductors, that index less the one within the layers was 0.2 to 0.6 too high, so a large birefringence may be half the real one, and a small one many times too small or of the wrong sign. If p, d or f levels of Pb form a band edge, spin–orbit coupling mixes them, which can shrink the spread between polarisations.", "The onsets share the error of HSE06's gap. In our tests on 150 semiconductors to which it gave 1 to 4 eV, HSE06 missed the measured gap by 0.3 eV on average, and was up to about 1 eV too narrow in ionic ones.", "Coordinates of k are in the reciprocal axes of the conventional cell.", "The remaining notes are on the crystal's structure and ground state.", "The gap in r²SCAN+rVV10 is typically 20 to 30% too narrow, by our tests."], "values": {"refractive_index_at_long_wavelengths": 2.0, "electronic_permittivity": 4.0, "refractive_index_at_589_nm": 2.09, "refractive_index_at_589_nm_by_polarisation": {"at 9° from a": 1.74, "along b": 2.19, "nearly perpendicular to the ab plane": 2.31}, "birefringence_at_long_wavelengths": 0.468, "birefringence_at_589_nm": 0.568, "abbe_number": 13, "onset_of_direct_absorption_at_1_per_μm_eV": 3.25, "onset_above_band_gap_eV": 0.0, "onset_of_direct_absorption_at_10_per_μm_eV": 3.71, "direct_absorption_at_589_nm_per_μm": 0, "efficiency_of_an_ideal_solar_cell_0.5_μm_thick_by_direct_absorption_percent": 2.6}, "structure": {"cell": {"a": 9.13, "b": 18.686, "c": 4.608, "beta": 117.89}, "sites": [["Pb", "4g", 0, 0.2254, 0], ["H", "4i", 0.113, 0, 0.396], ["H", "8j", 0.0911, 0.3847, 0.7246], ["C", "4i", 0.1986, 0, 0.6556], ["C", "4i", 0.4344, 0, 0.3263], ["C", "8j", 0.1305, 0.4361, 0.8449], ["C", "8j", 0.1889, 0.1323, 0.6407], ["C", "8j", 0.2466, 0.4358, 0.1757], ["O", "8j", 0.1202, 0.1274, 0.3308], ["O", "8j", 0.2047, 0.1908, 0.7917]], "relaxed_in": "r²SCAN+rVV10", "starting_structure": "a measured one from the Crystallography Open Database"}, "ground_state": {"method": "r²SCAN+rVV10", "program": "dft", "energy_above_hull_meV_per_atom": 172, "magnetic_order": "none"}, "notes_on_the_results": {"notes": ["Every transition is moved up by 0.62 eV, which makes the least direct gap 3.25 eV, as in HSE06. That is also its band gap.", "The transition across r²SCAN+rVV10's least direct gap, at the zone-boundary point k = (0.5, 0.5, −0.5), is allowed: its Kane energy 2|p|²/m is 2.16 eV, as a mean over polarisations.", "Some polarisation reaches 1 per μm at 3.25 eV, and at 3.73 eV all of them do, a spread of 0.48 eV. The first polarisation lies perpendicular to the ab plane and the last along a, 89° apart.", "Up to 10 eV, the mean ε₂, smoothed, has peaks of 5.2 at 5.0 eV, 4.5 at 6.1 eV and 3.3 at 7.3 eV."]}, "run_times": {"this_property": ["HSE06 single point with band energies (32 atoms, 36 k-points, bands at 4 k-points): 39 s on 16 vCPUs (AMD EPYC).", "r²SCAN+rVV10 single point with independent-particle optics, 2 runs (32 atoms, 54 k-points): 19 s (1 k-point for the optics, 47 empty bands) and 4.9 min (82 empty bands) on 16 vCPUs (AMD EPYC).", "Together these used 94 vCPU-minutes."]}}